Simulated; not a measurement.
{"material": "amorphous Si₇₁Al₂₀Mg₉ oxide", "family": "silicate glasses and oxynitrides", "design": {"base": "Si", "second": "Al", "second_percent": 20, "third": "Mg", "third_percent": 9, "fourth": null, "fourth_percent": 0, "nitrogen": 0}, "nominal_atomic_percent": {"Al": 7.12, "Mg": 3.2, "O": 64.41, "Si": 25.27}, "method": "One cell of this glass, which learned potentials quenched from the melt and DFT then relaxed. One cell's values scatter about the glass's. Springs kept the hot anions from pairing. So fast a quench leaves more disorder than a real glass has, and the composition may really crystallise or unmix. VASP then calculated the cells in r²SCAN+rVV10 at one k-point, without spin. A cell counts as relaxed if no force is over 0.15 eV/Å. A learned potential proposes how the ions follow a strain or a field, and directions in which it slides are pinned. That can leave one cell's modulus a fifth too high. The moduli are Voigt's averages, an upper bound. Neighbours are counted within 1.32 times the cation's usual distance to its three nearest anions, and their means are over the cations. The mean bond length averages each kind of bond's median. The formation energy is from the elements' crystals and molecules, whose runs had their own cutoff and k-meshes, with no correction. The electrons' responses are plain r²SCAN's. The spectrum is of independent electrons on a finer mesh, with the empty bands raised by HSE06's shift. Tauc's line is fitted where α is 30,000 to 200,000 per cm, and no gap is given where it ends well below the cells' lowest transitions. The index is at 633 nm, from ε∞ in a finite field, with that spectrum's dispersion.", "check_against_measurements": {"summary": "Against measurements on dense films and bulk glasses of oxides and oxynitrides, this method's mean error, and its root-mean-square error in a change, were: density 1% low and 5% (45 cases); Young's modulus 18% low and 21% (29 cases); index 1% high and 3% (34 cases); dielectric constant κ 3% low and 37% (76 cases); Tauc gap 13% low and 23% (31 cases, and 1 with no value). Over amorphous materials of all sorts, they were 1% high and 2% for 50 bond lengths, and 1% high and 13% for 53 coordination numbers. No formation energy or thermal conductivity was compared.", "properties": {"density": {"bar": "met", "least_change_taken_as_resolved": "12%"}, "Young's modulus": {"bar": "missed, with an error in a change of 21% (23% among films), against a bar of 11% and 64% for predicting no change", "least_change_taken_as_resolved": "26%"}, "refractive index": {"bar": "missed, with an error in a change of 4.1% among films, against a bar of 3.5% and 19% for predicting no change", "least_change_taken_as_resolved": "7%"}, "dielectric constant κ": {"bar": "missed, with an error in a change of 37% (45% among films), against a bar of 15% and 90% for predicting no change", "least_change_taken_as_resolved": "57%"}, "Tauc gap": {"bar": "missed, with an error in a change of 23%, against a bar of 9% and 39% for predicting no change", "least_change_taken_as_resolved": "26%"}, "mean bond length": {"bar": "missed, with an error in a change of 2.7% among films, against a bar of 2% and 22% for predicting no change", "least_change_taken_as_resolved": "4%"}, "mean coordination number": {"bar": "missed, with an error in a change of 13% (15% among films), against a bar of 10% and 69% for predicting no change", "least_change_taken_as_resolved": "17%"}}}, "atoms_in_the_cell": {"Al": 6, "Mg": 3, "O": 62, "Si": 25}, "density_g_per_cm3": 2.248, "youngs_modulus_gpa": 66.727, "mean_coordination": 4.0, "mean_bond_length_angstrom": 1.675, "formation_energy_ev_per_atom": -2.991, "static_dielectric_constant": 4.38, "refractive_index": 1.479, "tauc_gap_ev": 6.799, "bulk_modulus_gpa": 32.504, "shear_modulus_gpa": 28.815, "electronic_dielectric_constant": 2.163, "hse06_gap_between_levels_at_gamma_ev": 5.025, "failures": [], "structure_from_the_learned_potential": {"cubic_cell_side_angstrom": 11.249, "positions_angstrom": {"Al": [[7.257, 10.27, 5.724], [2.661, 6.522, 7.941], [8.094, 0.435, 9.838], [9.972, 3.372, 5.343], [0.011, 6.966, 4.044], [4.173, 9.433, 1.19]], "Mg": [[8.884, 4.905, 2.633], [8.486, 1.325, 7.226], [1.082, 2.451, 9.808]], "O": [[4.148, 9.935, 2.875], [3.941, 1.914, 0.707], [2.934, 3.809, 2.257], [9.247, 11.231, 8.581], [8.198, 8.144, 0.327], [8.63, 3.35, 1.437], [8.095, 9.57, 7.07], [5.491, 3.697, 8.348], [4.855, 1.417, 9.607], [6.632, 3.095, 10.748], [0.008, 2.374, 8.297], [0.784, 10.483, 1.811], [10.338, 1.189, 2.238], [1.399, 5.963, 0.843], [9.635, 6.433, 3.547], [1.411, 9.834, 5.469], [7.64, 10.078, 1.933], [5.695, 8.697, 0.798], [1.16, 0.764, 3.889], [7.263, 1.648, 8.73], [8.818, 4.235, 6.281], [0.668, 5.422, 4.407], [9.918, 6.482, 10.716], [9.744, 5.71, 8.202], [9.697, 3.391, 3.624], [7.672, 8.085, 3.723], [10.794, 8.753, 0.295], [2.247, 3.727, 11.005], [5.676, 9.848, 5.162], [2.277, 1.077, 10.07], [4.404, 6.162, 7.912], [11.188, 7.786, 5.505], [0.484, 3.4, 5.823], [6.594, 3.076, 4.57], [8.464, 6.783, 6.006], [10.867, 9.551, 7.356], [8.841, 1.55, 10.948], [1.45, 1.009, 6.446], [5.682, 5.046, 5.975], [1.381, 1.885, 1.46], [1.883, 8.01, 7.388], [7.941, 1.453, 3.2], [7.419, 5.456, 3.928], [5.02, 4.863, 3.407], [8.911, 4.139, 10.18], [1.834, 5.315, 6.965], [0.781, 7.803, 2.55], [2.895, 8.219, 1.037], [8.464, 10.382, 4.477], [9.948, 9.124, 2.794], [7.197, 0.873, 5.814], [7.263, 10.413, 10.594], [9.381, 8.648, 9.257], [0.205, 4.568, 10.046], [10.031, 1.747, 6.082], [4.006, 10.652, 11.231], [2.297, 6.134, 9.613], [2.903, 6.319, 2.98], [5.528, 0.784, 3.717], [3.478, 0.093, 5.031], [2.911, 4.284, 4.809], [7.14, 5.636, 7.965]], "Si": [[1.9, 0.075, 5.188], [8.282, 6.797, 4.415], [8.215, 3.002, 11.079], [8.406, 9.478, 3.199], [6.793, 1.494, 4.353], [1.602, 5.221, 10.668], [2.679, 2.793, 1.067], [4.701, 10.677, 4.165], [5.986, 2.5, 9.33], [2.14, 7.075, 1.771], [1.53, 4.707, 5.557], [0.66, 0.757, 2.364], [6.122, 4.588, 4.529], [11.197, 9.114, 1.804], [0.762, 8.744, 6.5], [9.4, 9.696, 8.007], [5.597, 5.168, 7.612], [0.259, 1.995, 6.812], [9.179, 2.209, 2.596], [8.524, 5.586, 7.132], [9.997, 5.226, 9.72], [7.1, 9.36, 0.549], [9.554, 8.059, 10.731], [3.414, 4.831, 3.373], [3.725, 0.848, 10.668]]}}, "structure_relaxed_by_dft": {"cubic_cell_side_angstrom": 11.252, "positions_angstrom": {"Al": [[7.256, 10.273, 5.732], [2.665, 6.53, 7.941], [8.109, 0.437, 9.834], [9.982, 3.376, 5.344], [0.005, 6.96, 4.046], [4.175, 9.43, 1.189]], "Mg": [[8.881, 4.909, 2.621], [8.487, 1.326, 7.221], [1.075, 2.482, 9.81]], "O": [[4.138, 9.939, 2.869], [3.953, 1.916, 0.708], [2.928, 3.81, 2.256], [9.255, 11.24, 8.574], [8.21, 8.157, 0.33], [8.628, 3.344, 1.438], [8.099, 9.574, 7.075], [5.494, 3.695, 8.343], [4.862, 1.415, 9.612], [6.636, 3.099, 10.749], [0.001, 2.377, 8.303], [0.785, 10.484, 1.826], [10.346, 1.201, 2.239], [1.396, 5.968, 0.847], [9.639, 6.429, 3.539], [1.409, 9.834, 5.457], [7.636, 10.088, 1.941], [5.7, 8.697, 0.793], [1.159, 0.772, 3.897], [7.273, 1.649, 8.732], [8.824, 4.225, 6.286], [0.646, 5.414, 4.425], [9.927, 6.485, 10.715], [9.758, 5.709, 8.199], [9.696, 3.397, 3.627], [7.675, 8.087, 3.721], [10.804, 8.755, 0.298], [2.248, 3.733, 11.014], [5.684, 9.853, 5.146], [2.279, 1.111, 10.078], [4.402, 6.161, 7.914], [11.174, 7.8, 5.493], [0.486, 3.392, 5.836], [6.591, 3.078, 4.566], [8.475, 6.774, 6.003], [10.871, 9.565, 7.346], [8.855, 1.55, 10.945], [1.447, 1.0, 6.453], [5.695, 5.05, 5.979], [1.394, 1.874, 1.465], [1.872, 8.003, 7.375], [7.948, 1.449, 3.209], [7.419, 5.456, 3.929], [5.015, 4.863, 3.409], [8.925, 4.133, 10.178], [1.837, 5.31, 6.979], [0.774, 7.802, 2.554], [2.898, 8.217, 1.049], [8.47, 10.382, 4.49], [9.947, 9.125, 2.796], [7.194, 0.872, 5.815], [7.278, 10.428, 10.606], [9.398, 8.653, 9.258], [0.209, 4.564, 10.054], [10.034, 1.746, 6.078], [3.99, 10.654, 11.244], [2.291, 6.138, 9.611], [2.888, 6.316, 2.995], [5.529, 0.783, 3.708], [3.478, 0.094, 5.027], [2.901, 4.276, 4.813], [7.149, 5.633, 7.973]], "Si": [[1.899, 0.074, 5.19], [8.285, 6.796, 4.411], [8.222, 3.002, 11.079], [8.406, 9.484, 3.205], [6.79, 1.497, 4.353], [1.607, 5.228, 10.674], [2.685, 2.791, 1.066], [4.699, 10.68, 4.159], [5.99, 2.503, 9.329], [2.135, 7.078, 1.782], [1.526, 4.702, 5.57], [0.66, 0.758, 2.371], [6.123, 4.591, 4.53], [11.198, 9.115, 1.81], [0.754, 8.748, 6.493], [9.409, 9.7, 8.007], [5.603, 5.172, 7.615], [0.257, 1.989, 6.818], [9.178, 2.212, 2.6], [8.53, 5.581, 7.133], [10.004, 5.228, 9.72], [7.106, 9.368, 0.552], [9.564, 8.064, 10.734], [3.408, 4.825, 3.378], [3.727, 0.849, 10.671]]}}, "run_times": ["melt and quench on the learned potential PET-MAD-S 1.6 (with VASP's single points, to correct its pressure), 6 runs (96 to 104 atoms): 6,403 to 7,622 s each on 4 vCPUs (AMD EPYC).", "r²SCAN+rVV10 relaxation in VASP, 6 runs (96 to 104 atoms): 242 to 549 s each on 16 vCPUs (AMD EPYC, Intel Xeon).", "r²SCAN response to a field in VASP, 4 runs (96 to 101 atoms): 902 to 1,183 s each on 16 vCPUs (AMD EPYC, Intel Xeon).", "r²SCAN+rVV10 force constants in VASP, 4 runs (96 to 101 atoms): 446 to 744 s each on 16 vCPUs (AMD EPYC, Intel Xeon).", "r²SCAN+rVV10 elastic constants in VASP, 6 runs (96 to 104 atoms): 562 to 980 s each on 16 vCPUs (AMD EPYC, Intel Xeon).", "HSE06 levels in VASP, 4 runs (96 to 101 atoms): 118 to 151 s each on 16 vCPUs (AMD EPYC, Intel Xeon).", "r²SCAN optical spectrum in VASP, 4 runs (96 to 101 atoms): 521 to 607 s each on 16 vCPUs (AMD EPYC, Intel Xeon).", "r²SCAN response to a field in VASP (again, by damped steps, as the Born charges had missed their sum rule), 3 runs (96 to 101 atoms): 1,537 to 2,163 s each on 16 vCPUs (AMD EPYC, Intel Xeon)."]}